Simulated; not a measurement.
{"formula": "CaCu2Zn", "space_group": "P6_3/mmc", "property": "optical response and colour of a metal", "method": {"name": "r²SCAN", "program": "dft", "known_error": "In our tests on 21 metals, its reflectance near 633 nm missed the measured one by 4 percentage points in the median, but by 19 to 28 in copper, TiN and AuAl₂, and in an earlier test by 38 in VN."}, "notes": ["The spectrum is that of independent particles, without local fields or spin–orbit coupling. The free electrons' damping isn't calculated, but taken as 0.1 eV. The transitions between bands are smeared by 0.1 eV, and their lifetimes, which would smooth peaks and dips, are left out.", "A reflectance is a flat surface's at normal incidence, and the colour is that of its mirror reflection in daylight. They and ε are means over polarisations. The film is free-standing and has that mean ε, and the sunlight is AM1.5G. The sphere is far smaller than the wavelength, and a value for a range is a mean over photon energy.", "r²SCAN puts the filled d bands of Cu too high, so any transitions from them begin too low, in a true metal by some tenths of an eV.", "The lowest plasmon is taken as the first energy at which ε₁ rises through zero with an ε₂ under 2, or under 5 if that zero is sharp. The strongest peak of energy loss can lie far higher."], "values": {"unscreened_plasma_energy_of_free_electrons_eV": 6.56, "least_unscreened_plasma_energy_over_polarisations_eV": 4.25, "polarisation_of_plasmon_and_onset": "across c", "lowest_plasmon_eV": 4.24, "interband_onset_eV": null, "width_of_clear_window_above_plasmon_eV": 0.0, "reflectance_percent": {"450 nm": 61, "550 nm": 67, "633 nm": 78, "650 nm": 79}, "permittivity_at_633_nm": {"ε1": -11, "ε2": 3.3}, "interband_ε2": {"0.5 eV": 70, "0.75 eV": 22, "1 eV": 21, "1.25 eV": 8.2, "1.5 eV": 4.6, "2 eV": 2.7, "3 eV": 3.7, "5 eV": 4.6}, "plasmonic_quality_−ε1/ε2_at_633_nm": 3.4, "colour_CIELAB": {"L*": 86, "a*": 6, "b*": 7, "C*": 9}, "sunlight_absorbed_by_an_opaque_piece_percent": 23, "daylight_through_a_10_nm_film_percent": 58, "width_of_hyperbolic_range_eV": 0.0, "absorption_of_a_small_sphere_in_water_um2_per_um3": {"400 to 700 nm": 35, "700 to 1350 nm": 3.6}, "mean_interband_ε2_from_800_to_2500_nm": 20}, "structure": {"cell": {"a": 4.195, "c": 9.81}, "sites": [["Ca", "2c", "1/3", "2/3", 0.25], ["Cu", "4f", "1/3", "2/3", 0.5402], ["Zn", "2a", 0, 0, 0]], "relaxed_in": "r²SCAN", "starting_structure": "a calculated one from the Alexandria database"}, "ground_state": {"method": "r²SCAN", "program": "dft", "energy_above_hull_meV_per_atom": 15, "magnetic_order": "none"}, "notes_on_the_results": {"notes": ["The free electrons' plasma energy is 6.56 eV (7.4 across c and 4.3 along c). The plasmon is given for light polarised across c, where the crystal conducts best. With the transitions between bands, the lowest plasmon lies at 4.24 eV, where that polarisation's ε₁ rises through zero and ε₂, with the free electrons' part, is 2.7. With such a loss a zero counts only if its width is under a fifth of its energy, and this one's width is 0.69 eV. By axis, the lowest plasmons are: 4.24 eV across c and none under 8 eV (a zero at 0.78 eV is too damped) along c.", "Up to 8 eV, the mean ε₂ of the transitions between bands has local peaks of 5.5 at 2.6 eV and 5.8 at 4.6 eV. For light polarised across c, the ε₂ of the transitions between bands is already over 1 at 0.3 eV, the lowest energy that is looked at, so no onset is given. It is over 1 at the plasmon, so no clear window, in which it would stay under 1, opens there.", "At 633 nm, by axis, ε is −15 + 2.1i across c and −2.6 + 5.5i along c. Depending on the polarisation, it reflects 94% across c and 46% along c, a contrast of 48 points.", "Between 0.5 and 5 eV, a small sphere of it in water absorbs with its most prominent peak at 3.31 eV, where its cross-section for each volume is 90 μm² per μm³ and ε is −3.3 + 3.1i for the polarisation that absorbs most. The sphere's plasmon needs ε₁ near −3.5 and a small ε₂.", "From 4.59 eV to 5.85 eV, ε₁ is negative for one polarisation and positive for another, and that is the widest of several such stretches. But to count as hyperbolic it has to be larger in size than ε₂ in both, and no such range is 0.05 eV wide. Within that stretch it comes nearest at 5.12 eV, where ε is −2.0 + 4.9i across c and 1.3 + 4.5i along c."]}, "run_times": {"this_property": ["r²SCAN single point with independent-particle optics (8 atoms, 605 k-points, 116 bands, k·p interpolation between the k-points): 67 s on 4 vCPUs (Intel Xeon)."]}}